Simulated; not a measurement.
{"formula": "Cs8Br4Cl3", "space_group": "C2/m", "property": "orbital make-up of the electronic states", "method": {"name": "r²SCAN+rVV10, with Löwdin's projections of the states", "program": "our DFT code", "known_error": "In our tests on 61 crystals, our DFT code and VASP agreed within 0.05 eV on a centre and 1 point on a share nine times in ten, but another choice of orbitals often changes a share by 10 to 60% of itself, and typically moves a centre by 0.1 eV, or by 0.3 for an early metal's d and 0.7 for a metal's p."}, "notes": ["Our DFT code projects the states on free atoms' orbitals, made orthogonal by Löwdin's method, and our own script averages over energy, so counts and shares are approximate.", "A shell's centre is the mean energy of the middle 80% of its filled states, over all its element's atoms, and its marks are the means around their 10% and 90% points. Its count includes its share of the bonds, so a formally empty shell has one too.", "Energies are from the valence-band top, and states are counted down to −17 eV. A shell may have gaps between its marks, so its centre is a mean and needn't be a level. Weight in a distant band can pull a mark far out, and the centre too.", "The shares of the highest filled and the lowest empty state are means over any states that are degenerate with them. Those within 0.3 eV can differ, since a flatter band nearby can outweigh that state.", "The empty d shell of Cs isn't projected on, so the other atoms' shares take in part of that weight.", "These states are calculated without spin–orbit coupling, which would split Br 4p and Cs 5p.", "The remaining notes are on the crystal's structure and ground state.", "r²SCAN+rVV10 can choose the wrong magnetic order, or give one to a crystal that really has none."], "caution": "Some of these results are doubtful; see the notes after them.", "structure": {"cell": {"a": 14.216, "b": 14.216, "c": 10.061, "beta": 135.04}, "sites": [["Cs", "4g", 0, 0.2541, 0], ["Cs", "4h", 0, 0.2481, 0.5], ["Cs", "4i", 0.2522, 0, 0.5081], ["Cs", "4i", 0.2525, 0, 0.9962], ["Br", "2a", 0, 0, 0], ["Br", "2d", 0, 0.5, 0.5], ["Br", "4e", 0.25, 0.25, 0], ["Cl", "2b", 0, 0.5, 0], ["Cl", "4f", 0.25, 0.25, 0.5]], "relaxed_in": "r²SCAN+rVV10", "starting_structure": "a calculated one from the Alexandria database"}, "values": {"filled_shells": {"Cs 5p": {"electrons_per_atom": 6.0, "centre_eV": -10.51, "lower_mark_eV": -10.7, "upper_mark_eV": -10.4}, "Br 4p": {"electrons_per_atom": 5.8, "centre_eV": -4.57, "lower_mark_eV": -4.9, "upper_mark_eV": -4.4}, "Cl 3p": {"electrons_per_atom": 5.8, "centre_eV": -4.79, "lower_mark_eV": -5.0, "upper_mark_eV": -4.6}}, "shares_within_0.3_eV_of_the_valence_band_top_percent": {"Br 4p": 2, "Cl 3p": 1, "the rest": 96}, "shares_within_0.3_eV_of_the_conduction_band_bottom_percent": {"Br 4p": 2, "Cl 3p": 1, "the rest": 97}, "shares_of_the_highest_filled_state_percent": {"Br 4p": 4, "Cl 3p": 1, "the rest": 95}, "shares_of_the_lowest_empty_state_percent": {"Br 4p": 2, "Cl 3p": 1, "the rest": 98}}, "ground_state": {"method": "r²SCAN+rVV10", "program": "our DFT code", "energy_above_hull_meV_per_atom": 56, "magnetic_order": "antiferromagnetic"}, "notes_on_the_results": {"notes": ["The highest energy at which Cs 5p holds most of the states is −10.36 eV, and the next band begins 5.20 eV above that.", "The rest of the states lies in shells that aren't named, such as most elements' outer s, or in no orbital, as between the atoms. At the valence-band top and conduction-band bottom it is so large that the named shells are a poor description. Most metals' empty p shells aren't projected on, so their neighbours' counts and shares take in part of that weight.", "The remaining notes are on the crystal's structure and ground state.", "Each spin is spread over several atoms or lies between them. The spin density's absolute value adds up to 0.97 μB per formula unit, and the moments within atomic spheres, without their signs, to 0.12. The state that counts as parallel spins has a net moment of 1.00 μB per formula unit."]}, "run_times": {"this_property": ["Our DFT code, r²SCAN+rVV10 single point with density of states (30 atoms, 3×3×3 k-mesh, 144-point k-mesh for the density of states, spin-polarised): 4.7 min on 16 vCPUs (Intel Xeon)."]}}